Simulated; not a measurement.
{"formula": "NaCdMnCl5", "space_group": "C2/c", "property": "band gap", "method": {"name": "HSE06, without phonons or spin–orbit coupling", "program": "dft"}, "notes": ["Whether the gap is direct is judged in the zone of the magnetic cell, which is twice as large as the crystal's primitive cell and folds its bands.", "Excitations within a partly filled d shell can absorb light far below this gap.", "The remaining notes are on the crystal's structure and ground state.", "r²SCAN+U+rVV10 can choose the wrong magnetic order, or give one to a crystal that really has none."], "structure": {"cell": {"a": 8.357, "b": 11.44, "c": 9.212, "beta": 112.01}, "sites": [["Na", "4e", 0, 0.3511, 0.25], ["Cd", "4a", 0, 0, 0], ["Mn", "4e", 0, 0.6846, 0.25], ["Cl", "4e", 0, 0.0995, 0.25], ["Cl", "8f", 0.1487, 0.1957, 0.6346], ["Cl", "8f", 0.1739, 0.4398, 0.9531]], "relaxed_in": "r²SCAN+U+rVV10 (U = 1.7 eV on Mn)", "starting_structure": "a calculated one from the Alexandria database"}, "values": {"band_gap_eV": 4.64, "gap_type": "direct", "least_direct_gap_eV": 4.64, "sizes_of_the_largest_moments_within_atomic_spheres_μB": {"Mn": 4.33}}, "ground_state": {"method": "r²SCAN+U+rVV10", "program": "dft", "energy_above_hull_meV_per_atom": 69, "band_gap_eV": 3.88, "magnetic_order": "antiferromagnetic"}, "notes_on_the_results": {"on_the_method": {"known_error": "We have no test on such salts of divalent manganese, and in our tests on ten ionic halides without moments, to which it gave 4 to 6 eV, HSE06 was 1.1 to 2.6 eV narrower than the measured band gap."}}, "run_times": {"this_property": ["HSE06 single point with band energies (32 atoms, 8 k-points, bands at 4 k-points, spin-polarised): 67 s on 32 vCPUs (Intel Xeon)."]}}